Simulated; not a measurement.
{"series": "dissociative adsorption, as the crystal changes (reaction: CBr₄(g) → CBr₃* + Br*; face: (110); cover of the other sites: none; site: two bonded surface atoms)", "what_changes": "the crystal", "about": "These values are gathered from the members' own records, and the series may have further members that aren't given here. A pair of members is compared in the methods that have both. The methods disagree on it if two put it in opposite orders, each by more than any stated margin, and it's otherwise too close to tell if one is within that margin. Signs are counted likewise. A percentage is null where the mean size is within the margin. Agreement between methods doesn't show that they're right.", "quantities": [{"quantity": "the barrier from the lowest earlier minimum on the surface to the saddle, in eV"}, {"quantity": "the largest rise on the whole way from the reactants to the products, any desorption included, in eV"}, {"quantity": "the saddle's energy from the gas, in eV"}, {"quantity": "the adsorption energy, in eV", "methods_and_checks": ["Plane-wave PAW DFT on slabs in the DFT code, with no zero-point terms. A learned potential proposed the structures, r²SCAN+rVV10 converged them, and any other method is a single point on those. This sort of step missed our check against measurements. Against 3 measured activation energies of hydrides' and HCl's sticking on Si(001) and Ge(001), with zero-point terms added and the lowest of our mechanisms for each, r²SCAN+rVV10 was off by 0.33 eV on average (98% of their mean size), and too low in each. On the same structures the error was 0.26 eV (77%) in HSE06-D3(BJ), 0.21 eV (62%) in rev-vdW-DF2, 0.19 eV (57%) in RPBE. An apparent activation energy of sticking is only a rough measure of the saddle's energy from the gas. RPBE has no dispersion term, so can put a state that dispersion binds, as it does a large adsorbed molecule, far too high. The methods' agreement is therefore also counted without it."], "members": [{"member": "AlAs, at two bonded surface atoms (bare Al and bare As)", "r²SCAN+rVV10": -0.76, "HSE06-D3(BJ)": -0.96, "rev-vdW-DF2": -0.69, "RPBE": 0.31}, {"member": "AlSb, at two bonded surface atoms (bare Al and bare Sb)", "r²SCAN+rVV10": -0.74, "HSE06-D3(BJ)": -0.86, "rev-vdW-DF2": -0.7, "RPBE": 0.06}, {"member": "GaAs, at two bonded surface atoms (bare Ga and bare As)", "r²SCAN+rVV10": -0.65, "HSE06-D3(BJ)": -0.85, "rev-vdW-DF2": -0.55, "RPBE": 0.42}, {"member": "GaSb, at two bonded surface atoms (bare Ga and bare Sb)", "r²SCAN+rVV10": -0.61, "HSE06-D3(BJ)": -0.76, "rev-vdW-DF2": -0.56, "RPBE": 0.18}, {"member": "InAs, at two bonded surface atoms (bare In and bare As)", "note": "Its own record lists a doubt. Its barrier is out of a deeper well, in which a bond has already changed. Its reaction energy is for the product in which CBr₃ goes to the As atom and Br to the In atom, and its other values are for a path on which CBr₃ goes to the In atom and Br to the As atom.", "r²SCAN+rVV10": -0.69, "HSE06-D3(BJ)": -0.83, "rev-vdW-DF2": -0.61, "RPBE": 0.11}, {"member": "InP, at two bonded surface atoms (bare In and bare P)", "r²SCAN+rVV10": -0.74, "HSE06-D3(BJ)": -0.86, "rev-vdW-DF2": -0.66, "RPBE": 0.1, "ωB97M-V": -0.51}, {"member": "InSb, at two bonded surface atoms (bare In and bare Sb)", "note": "Its own record lists a doubt. Its barrier is out of a deeper well, in which a bond has already changed.", "r²SCAN+rVV10": -0.68, "HSE06-D3(BJ)": -0.82, "rev-vdW-DF2": -0.62, "RPBE": 0.07}], "agreement": {"margin": 0.03, "all methods but RPBE": {"on_each_member's_sign": {"agree": 7, "disagree": 0}, "on_each_pair's_order": {"agree": 10, "disagree": 0, "too_close_to_tell": 11}}, "all methods": {"on_each_member's_sign": {"agree": 0, "disagree": 7}, "on_each_pair's_order": {"agree": 5, "disagree": 6, "too_close_to_tell": 10}}, "HSE06-D3(BJ) against r²SCAN+rVV10": {"on_each_member's_sign": {"agree": 7, "disagree": 0}, "on_each_pair's_order": {"agree": 11, "disagree": 0, "too_close_to_tell": 10}, "mean_difference": -0.153, "mean_absolute_difference_as_percent_of_the_mean_size": 22.0, "mean_absolute_difference_in_changes_between_members_as_percent_of_their_mean_size": 59.4}, "rev-vdW-DF2 against r²SCAN+rVV10": {"on_each_member's_sign": {"agree": 7, "disagree": 0}, "on_each_pair's_order": {"agree": 15, "disagree": 0, "too_close_to_tell": 6}, "mean_difference": 0.0686, "mean_absolute_difference_as_percent_of_the_mean_size": 9.9, "mean_absolute_difference_in_changes_between_members_as_percent_of_their_mean_size": 37.7}, "RPBE against r²SCAN+rVV10": {"on_each_member's_sign": {"agree": 0, "disagree": 7}, "on_each_pair's_order": {"agree": 9, "disagree": 4, "too_close_to_tell": 8}, "mean_difference": 0.874, "mean_absolute_difference_as_percent_of_the_mean_size": 125.7, "mean_absolute_difference_in_changes_between_members_as_percent_of_their_mean_size": 226.1}}}, {"quantity": "the reaction energy, in eV", "methods_and_checks": ["Plane-wave PAW DFT on slabs in the DFT code, with no zero-point terms. A learned potential proposed the structures, r²SCAN+rVV10 converged them, and any other method is a single point on those. This sort of step missed our check against measurements. Against 3 measured activation energies of hydrides' and HCl's sticking on Si(001) and Ge(001), with zero-point terms added and the lowest of our mechanisms for each, r²SCAN+rVV10 was off by 0.33 eV on average (98% of their mean size), and too low in each. On the same structures the error was 0.26 eV (77%) in HSE06-D3(BJ), 0.21 eV (62%) in rev-vdW-DF2, 0.19 eV (57%) in RPBE. An apparent activation energy of sticking is only a rough measure of the saddle's energy from the gas. RPBE has no dispersion term, so can put a state that dispersion binds, as it does a large adsorbed molecule, far too high. The methods' agreement is therefore also counted without it."], "members": [{"member": "AlAs, at two bonded surface atoms (bare Al and bare As)", "r²SCAN+rVV10": -2.76, "HSE06-D3(BJ)": -3.04, "rev-vdW-DF2": -2.55, "RPBE": -1.31, "ωB97M-V": -2.77}, {"member": "AlSb, at two bonded surface atoms (bare Al and bare Sb)", "r²SCAN+rVV10": -2.74, "HSE06-D3(BJ)": -2.96, "rev-vdW-DF2": -2.54, "RPBE": -1.47}, {"member": "GaAs, at two bonded surface atoms (bare Ga and bare As)", "r²SCAN+rVV10": -2.37, "HSE06-D3(BJ)": -2.69, "rev-vdW-DF2": -2.1, "RPBE": -0.82, "ωB97M-V": -2.44}, {"member": "GaSb, at two bonded surface atoms (bare Ga and bare Sb)", "r²SCAN+rVV10": -2.4, "HSE06-D3(BJ)": -2.72, "rev-vdW-DF2": -2.14, "RPBE": -1.02}, {"member": "InAs, at two bonded surface atoms (bare In and bare As)", "note": "Its own record lists a doubt. Its barrier is out of a deeper well, in which a bond has already changed. Its reaction energy is for the product in which CBr₃ goes to the As atom and Br to the In atom, and its other values are for a path on which CBr₃ goes to the In atom and Br to the As atom.", "r²SCAN+rVV10": -2.39, "HSE06-D3(BJ)": -2.68, "rev-vdW-DF2": -2.13, "RPBE": -0.98}, {"member": "InP, at two bonded surface atoms (bare In and bare P)", "r²SCAN+rVV10": -2.67, "HSE06-D3(BJ)": -2.94, "rev-vdW-DF2": -2.42, "RPBE": -1.17, "ωB97M-V": -2.77}, {"member": "InSb, at two bonded surface atoms (bare In and bare Sb)", "note": "Its own record lists a doubt. Its barrier is out of a deeper well, in which a bond has already changed.", "r²SCAN+rVV10": -2.25, "HSE06-D3(BJ)": -2.53, "rev-vdW-DF2": -2.01, "RPBE": -1.02}], "agreement": {"margin": 0.03, "all methods but RPBE": {"on_each_member's_sign": {"agree": 7, "disagree": 0}, "on_each_pair's_order": {"agree": 15, "disagree": 0, "too_close_to_tell": 6}}, "all methods": {"on_each_member's_sign": {"agree": 7, "disagree": 0}, "on_each_pair's_order": {"agree": 12, "disagree": 3, "too_close_to_tell": 6}}, "HSE06-D3(BJ) against r²SCAN+rVV10": {"on_each_member's_sign": {"agree": 7, "disagree": 0}, "on_each_pair's_order": {"agree": 16, "disagree": 0, "too_close_to_tell": 5}, "mean_difference": -0.283, "mean_absolute_difference_as_percent_of_the_mean_size": 11.3, "mean_absolute_difference_in_changes_between_members_as_percent_of_their_mean_size": 16.1}, "rev-vdW-DF2 against r²SCAN+rVV10": {"on_each_member's_sign": {"agree": 7, "disagree": 0}, "on_each_pair's_order": {"agree": 17, "disagree": 0, "too_close_to_tell": 4}, "mean_difference": 0.241, "mean_absolute_difference_as_percent_of_the_mean_size": 9.6, "mean_absolute_difference_in_changes_between_members_as_percent_of_their_mean_size": 12.9}, "ωB97M-V against r²SCAN+rVV10": {"on_each_member's_sign": {"agree": 3, "disagree": 0}, "on_each_pair's_order": {"agree": 2, "disagree": 0, "too_close_to_tell": 1}, "mean_difference": -0.06, "mean_absolute_difference_as_percent_of_the_mean_size": 2.3, "mean_absolute_difference_in_changes_between_members_as_percent_of_their_mean_size": 23.1}, "RPBE against r²SCAN+rVV10": {"on_each_member's_sign": {"agree": 7, "disagree": 0}, "on_each_pair's_order": {"agree": 14, "disagree": 2, "too_close_to_tell": 5}, "mean_difference": 1.4, "mean_absolute_difference_as_percent_of_the_mean_size": 55.7, "mean_absolute_difference_in_changes_between_members_as_percent_of_their_mean_size": 58.4}}}]}